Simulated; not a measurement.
{"formula": "IrO(PO4)", "space_group": "C2/c", "property": "phonon spectrum", "method": {"name": "harmonic phonons by finite displacements in r²SCAN", "program": "The DFT code for the forces and phonopy 4.13 for the interpolation, with our own scripts for the force constants and sums", "known_error": "In our tests on crystals that r²SCAN makes magnetic metals, the highest optical frequency at Γ, without any longitudinal shift, was typically 4% from the measured one and at worst 19% (12 crystals), but it gave a stable ferromagnet (hcp Co) a large imaginary mode in two programs."}, "notes": ["The force constants are from frozen waves at 6 distinct wavevectors, on a superlattice that is at least 10 Å across.", "The electrons are smeared by 0.15 eV, which weakens any anomaly that comes from the Fermi surface.", "The sums over the modes are given whether or not the crystal survives to each temperature, and leave out anharmonicity, thermal expansion, the electrons' part and the spins' part.", "The k-points can move a metal's low modes far: in our tests a denser mesh raised one by half in one metal, and made a large imaginary one real in another.", "The spectrum is that of this magnetic state, and weak moments that the real metal lacks could hide an instability.", "An instability that the Fermi surface causes between the calculated wavevectors could be missed, as could a weak one to a uniform strain.", "The Debye temperature is that of a Debye spectrum with the same mean frequency, and can lie far from the usual one, which rests on the sound waves.", "Wavevectors q are in the reciprocal axes of the conventional cell. After ≡ comes the shortest equivalent one.", "The values leave out spin–orbit coupling.", "The remaining notes are on the crystal's structure and ground state.", "Without a U, r²SCAN can turn an insulating oxide or halide with moments into a metal.", "The magnetic orders were compared without spin–orbit coupling, which is strong on Ir, and can change which is lowest.", "r²SCAN can give a metal moments that are too large, or that the real one lacks, and can choose the wrong order."], "caution": "Some of these results are doubtful; see the notes after them.", "values": {"has_imaginary_modes": false, "highest_frequency_cm-1": 1052, "optical_frequencies_at_gamma_cm-1": [50, 128, 140, 151, 187, 231, 243, 245, 267, 273, 301, 304, 332, 354, 356, 360, 367, 387, 403, 407, 467, 544, 545, 549, 551, 569, 574, 616, 655, 669, 724, 954, 969, 970, 987, 994, 1022, 1023, 1052], "frequencies_at_zone_boundary_cm-1": {"q = (1/2, 1/2, 0)": [60, 74, 99, 118, 129, 168, 169, 209, 210, 233, 245, 256, 268, 272, 306, 316, 338, 352, 376, 379, 382, 409, 409, 475, 526, 534, 547, 566, 573, 582, 613, 658, 669, 724, 947, 962, 967, 991, 993, 1006, 1027, 1040], "q = (1/2, 1/2, 1/2)": [66, 78, 84, 141, 153, 157, 167, 204, 209, 221, 246, 257, 284, 294, 311, 320, 338, 344, 369, 371, 385, 387, 456, 460, 525, 550, 550, 553, 571, 582, 637, 651, 741, 747, 953, 956, 976, 984, 997, 1005, 1027, 1040], "q = (0, 0, 1/2)": [77, 77, 104, 104, 124, 124, 157, 157, 224, 224, 249, 249, 308, 308, 314, 314, 355, 355, 365, 365, 386, 386, 451, 451, 543, 543, 560, 560, 567, 567, 642, 642, 747, 747, 960, 960, 980, 980, 1006, 1006, 1038, 1038], "q = (1, 0, 0) ≡ (0, 1, 0)": [79, 94, 130, 150, 153, 182, 190, 209, 212, 228, 231, 258, 261, 273, 278, 299, 341, 346, 371, 387, 394, 406, 417, 477, 500, 531, 555, 557, 578, 579, 615, 651, 653, 725, 956, 959, 961, 966, 1003, 1011, 1024, 1026], "q = (1, 0, 1/2) ≡ (0, 1, 1/2)": [97, 97, 148, 148, 175, 175, 194, 194, 209, 209, 245, 245, 283, 283, 306, 306, 334, 334, 364, 364, 393, 393, 465, 465, 539, 539, 558, 558, 563, 563, 642, 642, 741, 741, 952, 952, 980, 980, 992, 992, 1028, 1028]}, "dispersion_cm-1": {"(ζ, 0, 0)": {"ζ = 0": [0, 0, 0, 50, 128, 140, 151, 187, 231, 243, 245, 267, 273, 301, 304, 332, 354, 356, 360, 367, 387, 403, 407, 467, 544, 545, 549, 551, 569, 574, 616, 655, 669, 724, 954, 969, 970, 987, 994, 1022, 1023, 1052], "ζ = 1/2*": [67, 73, 92, 129, 140, 155, 174, 177, 221, 227, 228, 249, 278, 298, 309, 317, 342, 353, 362, 370, 392, 400, 416, 474, 536, 541, 553, 555, 568, 575, 627, 653, 669, 724, 955, 955, 970, 983, 999, 1004, 1023, 1041], "ζ = 1": [79, 94, 130, 150, 153, 182, 190, 209, 212, 228, 231, 258, 261, 273, 278, 299, 341, 346, 371, 387, 394, 406, 417, 477, 500, 531, 555, 557, 578, 579, 615, 651, 653, 725, 956, 959, 961, 966, 1003, 1011, 1024, 1026]}, "(0, ζ, 0)": {"ζ = 0": [0, 0, 0, 50, 128, 140, 151, 187, 231, 243, 245, 267, 273, 301, 304, 332, 354, 356, 360, 367, 387, 403, 407, 467, 544, 545, 549, 551, 569, 574, 616, 655, 669, 724, 954, 969, 970, 987, 994, 1022, 1023, 1052], "ζ = 1/2*": [33, 50, 93, 117, 128, 146, 182, 205, 217, 221, 229, 258, 280, 290, 313, 317, 332, 361, 371, 376, 380, 405, 413, 472, 520, 538, 558, 564, 571, 573, 614, 655, 660, 725, 955, 962, 973, 975, 990, 1019, 1019, 1044], "ζ = 1": [79, 94, 130, 150, 153, 182, 190, 209, 212, 228, 231, 258, 261, 273, 278, 299, 341, 346, 371, 387, 394, 406, 417, 477, 500, 531, 555, 557, 578, 579, 615, 651, 653, 725, 956, 959, 961, 966, 1003, 1011, 1024, 1026]}, "(0, 0, ζ)": {"ζ = 0": [0, 0, 0, 50, 128, 140, 151, 187, 231, 243, 245, 267, 273, 301, 304, 332, 354, 356, 360, 367, 387, 403, 407, 467, 544, 545, 549, 551, 569, 574, 616, 655, 669, 724, 954, 969, 970, 987, 994, 1022, 1023, 1052], "ζ = 1/4*": [40, 51, 82, 86, 120, 126, 165, 171, 222, 238, 245, 257, 288, 307, 310, 327, 353, 356, 362, 367, 384, 398, 424, 464, 539, 548, 551, 559, 567, 573, 628, 652, 701, 741, 956, 967, 973, 985, 997, 1016, 1027, 1049], "ζ = 1/2": [77, 77, 104, 104, 124, 124, 157, 157, 224, 224, 249, 249, 308, 308, 314, 314, 355, 355, 365, 365, 386, 386, 451, 451, 543, 543, 560, 560, 567, 567, 642, 642, 747, 747, 960, 960, 980, 980, 1006, 1006, 1038, 1038]}}, "density_of_states": {"bin_width_cm-1": 100, "percent_of_modes": [6, 12, 14, 19, 6, 14, 6, 3, 0, 12, 7]}, "mean_frequency_cm-1": 482, "mean_frequency_by_element_cm-1": {"Ir": 202, "P": 607, "O": 513}, "debye_temperature_of_the_mean_frequency_K": 925, "widest_gap_cm-1": 193, "branch_groups": [{"branches": 24, "range_cm-1": [0, 478], "kinetic_energy_percent": {"O": 68, "Ir": 24}}, {"branches": 6, "range_cm-1": [500, 583], "kinetic_energy_percent": {"O": 73, "P": 24}}, {"branches": 4, "range_cm-1": [613, 754], "kinetic_energy_percent": {"O": 85, "P": 12}}, {"branches": 8, "range_cm-1": [947, 1052], "kinetic_energy_percent": {"O": 74, "P": 26}}], "zero_point_energy_meV_per_atom": 89.7, "vibrational_free_energy_meV_per_atom": {"50 K": 90, "100 K": 88, "200 K": 81, "298 K": 69, "600 K": -2, "1000 K": -148}, "vibrational_entropy_J_per_K_mol_atoms": {"50 K": 1.0, "100 K": 3.6, "200 K": 9.8, "298 K": 15.5, "600 K": 28.9, "1000 K": 40.6}, "isochoric_heat_capacity_J_per_K_mol_atoms": {"50 K": 2.1, "100 K": 5.9, "200 K": 12.2, "298 K": 16.3, "600 K": 21.7, "1000 K": 23.7}, "isochoric_specific_heat_at_298_K_J_per_g_K": 0.376, "mean_on_site_force_constant_N_per_m": {"Ir": 701, "P": 847, "O": 326}, "rms_displacement_along_one_axis_at_298_K_Å": null, "rms_displacement_along_one_axis_at_0_K_Å": null, "rms_displacement_by_axis_at_298_K_Å": null}, "structure": {"cell": {"a": 6.583, "b": 8.065, "c": 7.004, "beta": 115.72}, "sites": [["Ir", "4a", 0, 0, 0], ["P", "4e", 0, 0.3251, 0.25], ["O", "4e", 0, 0.9208, 0.25], ["O", "8f", 0.1084, 0.2187, 0.1364], ["O", "8f", 0.1818, 0.437, 0.4115]], "relaxed_in": "r²SCAN", "starting_structure": "a calculated one from the Alexandria database"}, "ground_state": {"method": "r²SCAN", "program": "dft", "energy_above_hull_meV_per_atom": 7, "magnetic_order": "ferromagnetic"}, "notes_on_the_results": {"notes": ["No mode is imaginary at the wavevectors that were calculated. Between them the interpolation dips to 14i cm⁻¹ in a few modes, which is probably its own error. Calculated directly at q = (0, 1/4, 0), where it gave 14i, the lowest mode is 26 cm⁻¹.", "The zone's boundary is listed only where a wave doubles the cell. The softest mode there has 72% of its kinetic energy on Ir and 24% on O.", "The displacements are unsettled and may be far off, and the sums at 50 to 200 K are less sure than the rest, since they rest on the longest waves, which the interpolation makes too soft.", "It's calculated as a metal, without LO–TO splitting, so if the real crystal has a gap, the top of each band of modes may be too low.", "The forces are those of its calculated ferromagnetic order at 0 K.", "The dispersion's lines are in the reciprocal axes of the conventional cell, and run from Γ up to the wave that doubles the primitive cell. A point with * is interpolated, which is least sure for the lowest branches, and can make a real mode imaginary. Here the interpolation may well make the lowest modes too soft.", "The remaining notes are on the crystal's structure and ground state.", "By the formula's charges, its Ir has four 5d electrons, and in an octahedron spin–orbit coupling usually leaves such an ion with no moment (J = 0). So the real crystal may well have no moments on Ir, and no order of them. In our tests K₂OsBr₆ and Ba₂YIrO₆ kept their moments even with the coupling, though both are really non-magnetic (Warzanowski et al., doi:10.1103/PhysRevB.108.125120, 2023; and Hammerath et al., arXiv:1707.06027, 2017)."]}, "run_times": {"this_property": ["r²SCAN single point, 120 runs (spin-polarised): from 12 s (14 atoms, 240 k-points) to 4.7 min (112 atoms, 30 k-points) on 16 vCPUs (AMD EPYC), summing to 2.4 h.", "phonopy, phonon spectrum and thermal properties from given force constants (14 atoms): 3 s on 4 vCPUs (AMD EPYC).", "phonopy, phonon density of states from given force constants (14 atoms): 2 s on 4 vCPUs (AMD EPYC).", "phonopy, phonon dispersion from given force constants (14 atoms): 2 s on 4 vCPUs (AMD EPYC).", "Together these used 38 vCPU-hours."]}}